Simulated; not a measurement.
{"formula": "HgMnF2", "space_group": "R-3m", "property": "Bader charges", "method": {"name": "r²SCAN+U+rVV10 (U = 1.7 eV on Mn), with Bader's analysis of the density", "program": "our DFT code", "known_error": "In our tests on over 100 crystals, our DFT code's and VASP's mean charges of an element differed by 0.01 e in the median, and by about 0.3 e at most, in perchlorates, where our DFT code's match a calculation with all the electrons."}, "notes": ["A Bader charge is not an oxidation state: in a salt it's usually smaller, and in an alloy it also counts how the atoms share the space.", "Our own script averages the atoms' charges, and gives any maximum of the density on a bond between two like atoms of a non-metal or metalloid to those atoms.", "Electrons between the atoms, as in an electride, count as an atom's unless the density has a maximum there.", "The values leave out spin–orbit coupling.", "The remaining notes are on the crystal's structure and ground state.", "r²SCAN+U+rVV10 can choose the wrong magnetic order, or give one to a crystal that really has none."], "caution": "The crystal's structure or ground state is in some doubt; see the notes after the results.", "values": {"mean_charges_e": {"Hg": 0.02, "Mn": 1.64, "F": -0.83}, "mean_basin_volumes_Å3": {"Hg": 35.0, "Mn": 10.8, "F": 15.5}}, "structure": {"cell": {"a": 3.309, "c": 24.287}, "sites": [["Hg", "3a", 0, 0, 0], ["Mn", "3b", 0, 0, 0.5], ["F", "6c", 0, 0, 0.1279]], "relaxed_in": "r²SCAN+U+rVV10 (U = 1.7 eV on Mn)", "starting_structure": "a calculated one from the Alexandria database"}, "ground_state": {"method": "r²SCAN+U+rVV10", "program": "our DFT code", "energy_above_hull_meV_per_atom": 156, "magnetic_order": "ferromagnetic", "kind_of_order_is_decided_in_this_method": false}, "notes_on_the_results": {"notes": ["The remaining notes are on the crystal's structure and ground state.", "The crystal's strongest bonds, judged by their lengths, formed layers before its relaxation, and now form a three-dimensional network.", "The magnetic order is undecided, since the lowest states are too close to rank with confidence.", "The gap depends on the order: in r²SCAN+U+rVV10 and on the same k-points, another state, with opposed spins and no net moment, has a gap of 0.26 eV.", "The crystal comes out as a metal with its U, which suits insulators: a U favours moments, and an order of charges or orbitals that would open a gap can be missed."]}, "run_times": {"this_property": ["Our DFT code, r²SCAN+U+rVV10 single point with Bader charges (4 atoms, 3,200 k-points, spin-polarised): 36 s on 16 vCPUs (Intel Xeon)."]}}